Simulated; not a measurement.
{"formula": "Pd2CuAu6", "space_group": "C2/m", "property": "Mössbauer parameters", "of": {"nucleus": "197Au"}, "method": {"name": "r²SCAN", "program": "dft", "known_error": "Those of linear gold(I) were 11 to 38% too small, and those of square-planar gold(III) up to 1.9 mm/s off, most of all where the measured one is near zero."}, "notes": ["Spin–orbit coupling is left out, which can move the gradients at and beside Au. In our tests it moved some heavy elements' by next to nothing, and Bi's in Bi₂Se₃ by over half.", "Where the asymmetry is near 1, the signs and Vzz's axis say little."], "caution": "Some of these results are doubtful; see the notes after them.", "values": {"sites": {"Au1": {"isomer_shift_mm_per_s": null, "quadrupole_splitting_mm_per_s": 0.63, "Vzz_1e21_V_per_m2": 5.17, "asymmetry": 1.0}, "Au2": {"isomer_shift_mm_per_s": null, "quadrupole_splitting_mm_per_s": -0.2, "Vzz_1e21_V_per_m2": -1.8, "asymmetry": 0.39, "Vzz_axis": "at 88° to its shortest bond (to Au)"}, "Au3": {"isomer_shift_mm_per_s": null, "quadrupole_splitting_mm_per_s": -0.8, "Vzz_1e21_V_per_m2": -7.49, "asymmetry": 0.2, "Vzz_axis": "at 39° to its shortest bond (to Au)"}}}, "structure": {"cell": {"a": 7.483, "b": 4.802, "c": 8.358, "beta": 99.3}, "sites": [["Pd", "4i", 0.3324, 0, 0.5586], ["Cu", "2a", 0, 0, 0], ["Au", "4i", -0.0002, 0, 0.3316], ["Au", "4i", 0.3304, 0, 0.2271], ["Au", "4i", 0.333, 0, 0.8956]], "relaxed_in": "r²SCAN", "starting_structure": "a calculated one from the Alexandria database"}, "ground_state": {"method": "r²SCAN", "program": "dft", "energy_above_hull_meV_per_atom": 51, "magnetic_order": "none"}, "notes_on_the_results": {"notes": ["The parameters are for atoms at rest. Velocities are for the γ ray of 77.3 keV. The splitting has the sign of eQVzz, for the ground level's tabulated quadrupole moment Q of +547 mb (Stone, IAEA, INDC(NDS)-0833, 2021). A site's number counts its element's sites in the structure's order.", "At Au1 the isomer shift comes out as +0.46 mm/s.", "At Au1 the asymmetry is so near 1 that the quadrupole splitting and Vzz have no sign.", "At Au2 the isomer shift comes out as +0.30 mm/s.", "At Au2, a coarser mesh of k-points changes the quadrupole splitting by 0.02 mm/s.", "At Au3 the isomer shift comes out as +0.33 mm/s.", "By Löwdin's projections in the DFT code, Au1's d orbitals hold 9.75 electrons, and dxy + dx²−y² − (dxz + dyz)/2 − dz² is −0.01, with z along the axis of Vzz; Au2's d orbitals hold 9.75 electrons, and dxy + dx²−y² − (dxz + dyz)/2 − dz² is +0.01, with z along the axis of Vzz; Au3's d orbitals hold 9.77 electrons, and dxy + dx²−y² − (dxz + dyz)/2 − dz² is +0.02, with z along the axis of Vzz. These counts move charge from anions to cations, so they compare only between sites with like neighbours, and to about 0.03 electron. A positive imbalance makes Vzz more positive, but uneven p orbitals, which aren't counted, often outweigh it.", "The isomer shift is against a source in Pt, from the density at the nucleus by a straight line that is fitted to the measured shifts of 12 sites. It misses those by nearly a fifth of their range, so the shift isn't given as a value."]}, "run_times": {"this_property": ["r²SCAN single point with electric field gradients (9 atoms, 2,592 k-points): 94 s on 16 vCPUs (Intel Xeon).", "r²SCAN single point with electric field gradients on a coarser k-mesh as a check (9 atoms, 1,296 k-points): 3.4 min on 4 vCPUs (Intel Xeon).", "r²SCAN single point (9 atoms, 605 k-points): 16 s on 16 vCPUs (AMD EPYC).", "Together these used 43 vCPU-minutes."]}}